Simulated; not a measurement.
{"material": "amorphous Ge₄₈Te₅₂", "family": "infrared chalcogenide glasses", "design": {"base": "Ge", "second": "Te", "second_percent": 52, "third": null, "third_percent": 0, "fourth": null, "fourth_percent": 0}, "nominal_atomic_percent": {"Ge": 48.0, "Te": 52.0}, "method": "One cell of this glass, which learned potentials quenched from the melt and DFT then relaxed. One cell's values scatter about the glass's. The melts were cooled under a load, which was chosen to bring six trial glasses near their measured densities. So fast a quench leaves more disorder than a real glass has, and the composition may really crystallise or unmix. The cells were relaxed in r²SCAN+rVV10 at one k-point, without spin, first by VASP and then more tightly by our DFT code, which moved this cell's atoms by up to 0.26 Å. The density, the neighbours, the spectrum and HSE06's levels are our DFT code's, of the cells as it left them. The moduli, the formation energy and any dielectric constant are VASP's, of the cells as VASP had left them. A cell counts as relaxed if no force is over 0.15 eV/Å. A learned potential proposes how the ions follow a strain or a field, and directions in which it slides are pinned. That can leave one cell's modulus a fifth too high. The moduli are Voigt's averages, an upper bound. Neighbours are counted within 0.4 Å of the sum of their covalent radii but not across four-membered rings, and their means are over the atoms. The mean bond length averages each kind of bond's median. The formation energy is from the elements' crystals and molecules, whose runs had their own cutoff and k-meshes, with no correction. The electrons' responses are plain r²SCAN's. The spectrum is our DFT code's, of independent electrons on a 2×2×2 mesh, with the empty bands raised by HSE06's shift. Tauc's line is fitted where α is 100,000 to 400,000 per cm. The index is at 1550 nm, from that spectrum alone. The index leaves out the defects' absorption, below the Tauc gap or under 0.25 eV in r²SCAN. A nearly gapless cell's index can be a fifth from the others'. In plain r²SCAN this cell's gap is 0.29 eV at Γ, but 0.09 eV on the spectrum's mesh, so a gap at Γ overstates its band gap.", "check_against_measurements": {"summary": "Against measurements on chalcogenide films and glasses, this method's mean error, and its root-mean-square error in a change, were: density 3% low and 4% (32 cases, and 1 with no value); Young's modulus 14% low and 20% (32 cases); index 7% high and 11% (18 cases); dielectric constant κ 4% high and 24% (8 cases, and 2 with no value); Tauc gap 22% low and 29% (27 cases). Over amorphous materials of all sorts, they were 1% high and 2% for 50 bond lengths, and 1% high and 13% for 53 coordination numbers. Between like materials the Tauc gap did no better than predicting no change. There were too few cases to judge dielectric constant κ. No formation energy or thermal conductivity was compared. The check didn't have our DFT code's relaxation, spectra and levels, so the errors with those are untested.", "properties": {"density": {"bar": "met", "least_change_taken_as_resolved": "10%"}, "Young's modulus": {"bar": "missed, with an error in a change of 20%, against a bar of 13% and 44% for predicting no change", "least_change_taken_as_resolved": "22%"}, "refractive index": {"bar": "missed, with an error in a change of 11%, against a bar of 3.5% and 22% for predicting no change", "least_change_taken_as_resolved": "13%"}, "mean bond length": {"bar": "missed, with an error in a change of 2.7% among films, against a bar of 2% and 22% for predicting no change", "least_change_taken_as_resolved": "4%"}, "mean coordination number": {"bar": "missed, with an error in a change of 13% (15% among films), against a bar of 10% and 69% for predicting no change", "least_change_taken_as_resolved": "17%"}}, "failed": {"Tauc gap, between like materials": "an error in a change of 29%, against a bar of 9% and 24% for predicting no change"}}, "atoms_in_the_cell": {"Ge": 48, "Te": 52}, "density_g_per_cm3": 5.559, "youngs_modulus_gpa": null, "mean_coordination": 2.94, "mean_bond_length_angstrom": 2.718, "formation_energy_ev_per_atom": 0.073, "refractive_index": 4.63, "bulk_modulus_gpa": null, "shear_modulus_gpa": null, "hse06_gap_between_levels_at_gamma_ev": 0.422, "failures": ["It gave no response to a field. As VASP had left it, its gap in r²SCAN is under 0.25 eV, which is too narrow for a finite field."], "structure_from_the_learned_potential": {"cubic_cell_side_angstrom": 14.329, "positions_angstrom": {"Ge": [[9.128, 12.358, 6.743], [1.959, 3.741, 5.194], [12.38, 9.841, 13.097], [8.874, 1.296, 4.258], [0.468, 11.247, 3.655], [1.063, 10.887, 1.218], [7.942, 9.678, 8.779], [5.26, 7.259, 3.174], [3.421, 1.178, 1.714], [4.709, 11.37, 11.675], [6.56, 1.177, 5.359], [4.054, 4.997, 14.294], [11.71, 3.224, 6.409], [6.771, 0.225, 12.904], [8.021, 0.557, 9.252], [5.594, 7.536, 12.093], [9.727, 8.002, 5.337], [7.087, 3.669, 1.969], [7.703, 11.263, 1.072], [3.82, 5.603, 8.114], [2.592, 11.971, 4.793], [14.243, 0.811, 10.46], [3.898, 11.354, 8.186], [8.305, 12.664, 12.338], [10.72, 0.394, 9.394], [7.312, 6.292, 9.127], [11.659, 9.532, 5.565], [1.83, 5.804, 0.845], [11.201, 11.492, 4.218], [6.848, 3.464, 11.17], [0.038, 6.824, 7.951], [10.902, 4.496, 2.872], [13.965, 2.841, 9.052], [6.229, 11.179, 4.839], [0.859, 10.732, 11.137], [11.695, 6.37, 0.654], [0.007, 11.374, 7.238], [10.214, 1.732, 0.37], [9.843, 5.99, 6.796], [14.166, 2.587, 1.971], [6.056, 3.136, 6.823], [0.732, 6.949, 12.978], [9.496, 9.476, 1.341], [4.38, 2.776, 11.115], [11.968, 12.447, 12.104], [3.447, 10.145, 0.677], [4.098, 1.017, 4.997], [2.018, 0.096, 13.875]], "Te": [[12.993, 5.178, 13.001], [0.89, 4.936, 9.774], [9.63, 4.463, 0.443], [3.718, 5.591, 11.735], [9.728, 7.586, 9.039], [10.553, 0.288, 6.636], [13.283, 13.099, 9.186], [5.664, 0.16, 10.468], [1.756, 9.778, 8.788], [9.101, 7.372, 2.902], [11.78, 1.835, 2.793], [12.484, 5.86, 6.142], [2.984, 9.338, 12.444], [9.789, 12.024, 10.296], [11.772, 10.656, 1.89], [3.895, 9.914, 5.795], [7.927, 3.214, 8.647], [6.714, 13.568, 7.179], [0.828, 2.717, 13.908], [8.611, 4.051, 4.313], [6.123, 6.412, 0.766], [7.071, 10.328, 12.811], [5.53, 8.377, 9.4], [2.418, 13.398, 6.976], [12.384, 0.912, 12.251], [2.28, 0.145, 11.205], [4.324, 12.735, 13.974], [13.486, 8.594, 11.056], [4.57, 3.22, 3.307], [1.253, 0.929, 3.333], [3.668, 2.834, 7.86], [14.2, 12.906, 0.069], [13.178, 13.079, 4.679], [5.94, 5.663, 6.271], [14.275, 2.188, 6.539], [2.074, 6.319, 6.177], [0.381, 4.937, 2.984], [14.108, 8.953, 4.789], [10.133, 12.844, 14.174], [7.468, 9.095, 6.141], [8.785, 1.879, 12.027], [2.717, 7.826, 2.366], [7.877, 1.012, 1.672], [14.0, 8.59, 0.638], [8.83, 12.457, 3.988], [11.916, 10.16, 8.011], [10.221, 8.21, 13.452], [7.817, 5.794, 11.818], [5.057, 2.603, 13.835], [11.431, 3.325, 9.15], [5.863, 9.856, 2.518], [4.377, 13.254, 3.229]]}}, "structure_relaxed_by_dft": {"cubic_cell_side_angstrom": 14.46, "positions_angstrom": {"Ge": [[9.212, 12.406, 6.909], [1.998, 3.684, 5.027], [12.56, 9.831, 13.186], [9.072, 1.518, 4.464], [0.562, 11.233, 3.632], [1.032, 10.919, 1.168], [8.074, 10.42, 8.391], [5.365, 7.252, 3.091], [3.327, 1.291, 1.749], [4.711, 11.305, 11.815], [6.705, 1.324, 5.431], [4.043, 4.903, 0.01], [11.619, 3.095, 6.575], [6.94, 0.215, 13.22], [8.07, 0.342, 9.325], [5.397, 7.58, 12.222], [9.752, 8.102, 5.27], [7.083, 3.735, 1.996], [7.584, 11.329, 0.993], [3.5, 5.519, 8.534], [2.691, 12.186, 4.697], [0.033, 0.633, 10.467], [3.882, 11.623, 8.191], [8.403, 12.68, 12.55], [10.627, 0.231, 9.874], [7.287, 6.994, 9.263], [11.784, 9.535, 5.431], [1.785, 5.93, 0.804], [11.381, 11.534, 4.116], [7.074, 3.442, 11.135], [0.086, 6.86, 7.752], [10.945, 4.839, 2.899], [14.116, 2.712, 9.017], [6.272, 11.287, 4.779], [0.931, 10.986, 11.104], [11.748, 6.451, 0.409], [0.123, 11.407, 7.305], [10.331, 1.972, 0.487], [9.812, 6.17, 6.921], [14.258, 2.698, 1.936], [6.161, 3.177, 7.09], [0.608, 7.063, 12.745], [9.431, 9.552, 1.24], [4.597, 2.712, 11.307], [12.072, 12.456, 12.593], [3.408, 10.213, 0.619], [4.249, 1.141, 5.059], [1.983, 0.184, 14.15]], "Te": [[12.895, 5.411, 12.752], [0.842, 4.971, 9.715], [9.621, 4.635, 0.458], [3.724, 5.434, 11.866], [9.682, 8.199, 8.915], [10.961, 14.319, 7.204], [13.678, 12.762, 9.537], [5.849, 0.015, 10.738], [1.903, 9.832, 8.843], [9.079, 7.458, 2.828], [11.896, 2.166, 2.895], [12.457, 5.791, 6.263], [3.061, 9.201, 12.635], [10.076, 12.008, 10.614], [11.807, 10.555, 1.778], [3.941, 10.143, 5.848], [8.197, 2.946, 8.71], [6.804, 13.718, 7.183], [0.681, 2.651, 13.954], [8.692, 4.224, 4.381], [6.088, 6.508, 0.605], [7.11, 10.307, 12.907], [5.269, 8.625, 9.57], [2.35, 13.608, 6.858], [12.573, 0.745, 12.273], [2.359, 0.148, 11.498], [4.251, 12.678, 14.161], [13.62, 8.832, 11.002], [4.59, 3.445, 3.508], [1.152, 0.977, 3.307], [3.852, 2.788, 8.31], [14.305, 13.023, 0.182], [13.381, 13.108, 4.513], [6.217, 5.812, 7.016], [14.223, 2.168, 6.479], [2.287, 6.218, 6.167], [0.468, 5.003, 2.998], [14.201, 8.872, 4.604], [10.234, 12.999, 0.019], [7.438, 9.205, 6.06], [8.904, 1.954, 12.348], [2.77, 7.861, 2.44], [8.094, 1.128, 1.904], [14.228, 8.547, 0.545], [9.042, 12.585, 4.18], [12.087, 10.247, 7.87], [10.266, 8.384, 13.425], [7.958, 5.859, 11.58], [5.255, 2.52, 14.15], [11.581, 3.204, 9.362], [5.741, 9.941, 2.511], [4.503, 13.63, 3.165]]}}, "structure_as_vasp_had_left_it": {"cubic_cell_side_angstrom": 14.477, "positions_angstrom": {"Ge": [[9.253, 12.395, 6.949], [1.975, 3.677, 4.99], [12.579, 9.862, 13.199], [9.08, 1.529, 4.469], [0.554, 11.251, 3.65], [1.046, 10.949, 1.183], [7.96, 10.25, 8.536], [5.398, 7.294, 3.081], [3.344, 1.279, 1.751], [4.74, 11.33, 11.828], [6.708, 1.331, 5.447], [4.048, 4.933, 14.455], [11.613, 3.038, 6.568], [6.928, 0.223, 13.246], [8.098, 0.355, 9.33], [5.47, 7.596, 12.292], [9.762, 8.104, 5.279], [7.074, 3.746, 1.982], [7.623, 11.386, 1.017], [3.433, 5.513, 8.554], [2.686, 12.187, 4.724], [0.029, 0.609, 10.466], [3.868, 11.602, 8.211], [8.403, 12.716, 12.566], [10.671, 0.261, 9.842], [7.308, 6.89, 9.292], [11.785, 9.549, 5.441], [1.799, 5.981, 0.79], [11.379, 11.558, 4.132], [7.078, 3.42, 11.175], [0.051, 6.865, 7.723], [10.961, 4.865, 2.901], [14.132, 2.689, 9.005], [6.297, 11.319, 4.818], [0.937, 10.98, 11.117], [11.754, 6.488, 0.437], [0.1, 11.391, 7.317], [10.34, 1.986, 0.485], [9.798, 6.12, 6.873], [14.271, 2.716, 1.902], [6.162, 3.183, 7.111], [0.635, 7.098, 12.782], [9.457, 9.594, 1.25], [4.585, 2.725, 11.317], [12.037, 12.467, 12.56], [3.43, 10.244, 0.631], [4.249, 1.137, 5.069], [1.989, 0.192, 14.146]], "Te": [[12.943, 5.421, 12.824], [0.818, 4.966, 9.715], [9.633, 4.653, 0.453], [3.757, 5.471, 11.84], [9.683, 8.089, 8.948], [10.989, 14.38, 7.171], [13.677, 12.747, 9.56], [5.865, 0.019, 10.744], [1.897, 9.802, 8.859], [9.082, 7.49, 2.826], [11.916, 2.19, 2.897], [12.461, 5.765, 6.228], [3.099, 9.216, 12.654], [10.047, 12.043, 10.6], [11.84, 10.595, 1.787], [3.945, 10.138, 5.855], [8.205, 2.971, 8.728], [6.824, 13.744, 7.195], [0.681, 2.659, 13.931], [8.698, 4.245, 4.377], [6.11, 6.535, 0.584], [7.128, 10.337, 12.949], [5.465, 8.741, 9.564], [2.349, 13.606, 6.891], [12.594, 0.73, 12.286], [2.366, 0.142, 11.487], [4.267, 12.721, 14.167], [13.631, 8.834, 11.019], [4.582, 3.44, 3.503], [1.137, 0.98, 3.27], [3.846, 2.798, 8.341], [14.338, 13.031, 0.141], [13.394, 13.113, 4.587], [6.221, 5.814, 7.001], [14.24, 2.152, 6.463], [2.271, 6.208, 6.158], [0.461, 5.026, 2.966], [14.21, 8.881, 4.614], [10.24, 13.028, 0.015], [7.449, 9.204, 6.076], [8.925, 1.94, 12.367], [2.789, 7.893, 2.447], [8.092, 1.148, 1.902], [14.255, 8.578, 0.556], [9.054, 12.642, 4.18], [12.068, 10.225, 7.895], [10.272, 8.422, 13.443], [7.958, 5.833, 11.661], [5.261, 2.541, 14.171], [11.597, 3.208, 9.366], [5.762, 9.99, 2.527], [4.495, 13.626, 3.184]]}}, "notes_on_the_results": {"why_null": "Values of youngs_modulus_gpa, bulk_modulus_gpa and shear_modulus_gpa that aren't known to be sound are left out."}, "run_times": ["melt and quench on a learned NEP in LAMMPS, and an anneal on PET-MAD-S 1.6, 6 runs (100 atoms): 941 to 1,327 s each on 4 vCPUs (AMD EPYC).", "r²SCAN+rVV10 relaxation in our DFT code, 6 runs (100 atoms): 84 to 244 s each on 8 vCPUs (AMD EPYC).", "r²SCAN optical spectrum and HSE06 levels in our DFT code, 6 runs (100 atoms): 118 to 364 s each on 16 vCPUs (AMD EPYC, Intel Xeon)."]}